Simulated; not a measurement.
{"formula": "YRhPO", "space_group": "P4/nmm", "property": "Bader charges", "method": {"name": "r²SCAN, with Bader's analysis of the density", "program": "our DFT code", "known_error": "In our tests on over 100 crystals, our DFT code's and VASP's mean charges of an element differed by 0.01 e in the median, and by about 0.3 e at most, in perchlorates, where our DFT code's match a calculation with all the electrons."}, "notes": ["A Bader charge is not an oxidation state: in a salt it's usually smaller, and in an alloy it also counts how the atoms share the space.", "Our own script averages the atoms' charges, and gives any maximum of the density on a bond between two like atoms of a non-metal or metalloid to those atoms.", "Electrons between the atoms, as in an electride, count as an atom's unless the density has a maximum there."], "caution": "The crystal's structure or ground state is in some doubt; see the notes after the results.", "structure": {"origin_choice": 2, "cell": {"a": 3.942, "c": 8.018}, "sites": [["Y", "2c", 0.25, 0.25, 0.3659], ["Rh", "2a", 0.75, 0.25, 0], ["P", "2c", 0.25, 0.25, 0.8437], ["O", "2b", 0.75, 0.25, 0.5]], "relaxed_in": "r²SCAN", "starting_structure": "a calculated one from the Alexandria database"}, "values": {"mean_charges_e": {"Y": 2.14, "Rh": -0.26, "P": -0.46, "O": -1.42}, "mean_basin_volumes_Å3": {"Y": 13.4, "Rh": 16.9, "P": 19.1, "O": 12.9}}, "ground_state": {"method": "r²SCAN", "program": "our DFT code", "energy_above_hull_meV_per_atom": 20, "magnetic_order": "antiferromagnetic", "kind_of_order_is_decided_in_this_method": false}, "notes_on_the_results": {"notes": ["The remaining notes are on the crystal's structure and ground state.", "The magnetic order is undecided, since the lowest states are too close to rank with confidence. DFT often gives a metal weak moments that the real one lacks, so this one's may not be real."]}, "run_times": {"this_property": ["Our DFT code, r²SCAN single point with Bader charges (16 atoms, 392 k-points, spin-polarised): 28 s on 16 vCPUs (AMD EPYC)."]}}